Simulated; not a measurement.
{"formula": "TiV2O4", "space_group": "Fd-3m", "property": "a calculation that gave no result", "of": {"calculation": "the electrons' response", "settings": {"functional": "hse06"}}, "method": {"name": "the electrons' response in HSE06, for the crystal as relaxed in r²SCAN+U (U = 1.4 eV on Ti and 1 eV on V)", "program": "dft"}, "notes": ["The remaining notes are on the crystal's structure and ground state.", "In our tests on oxides, the gap in r²SCAN with a U missed measured ones by 0.5 eV on average, and was about as often too wide as too narrow.", "r²SCAN+U can choose the wrong magnetic order, or give one to a crystal that really has none."], "caution": "The crystal's structure or ground state is in some doubt; see the notes after the results.", "structure": {"origin_choice": 2, "cell": {"a": 8.521}, "sites": [["Ti", "8a", 0.125, 0.125, 0.125], ["V", "16d", 0.5, 0.5, 0.5], ["O", "32e", 0.2502, 0.2502, 0.2502]], "relaxed_in": "r²SCAN+U (U = 1.4 eV on Ti and 1 eV on V)", "starting_structure": "a calculated one from the Open Quantum Materials Database"}, "ground_state": {"method": "r²SCAN+U", "program": "dft", "energy_above_hull_meV_per_atom": 0, "magnetic_order": "antiferromagnetic"}, "notes_on_the_results": {"notes": ["It was stopped before it finished.", "The remaining notes are on the crystal's structure and ground state.", "In its magnetic order, a distortion strains the crystal by up to 0.4% and shifts atoms by up to 0.03 Å, which is averaged out in the structure that is given."]}, "run_times": {"this_calculation": ["HSE06 single point (28 atoms, 36 k-points, spin-polarised): 8.1 min on 16 vCPUs (Intel Xeon).", "HSE06 DFPT permittivity and Born charges with their ground state, unfinished (28 atoms, 36 k-points, spin-polarised): 5.0 h on 16 vCPUs (AMD EPYC).", "Together these used 82 vCPU-hours."]}}